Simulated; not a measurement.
{"formula": "Pt", "space_group": "Fm-3m", "property": "relaxed structure and formation energy", "method": {"name": "r²SCAN", "program": "dft", "known_error": "On elements in our tests, it missed measured volumes by 1.5% on average. Its competing phases and elements may have used any of our builds. Put on one zero, their energies agreed within 0.13 meV per atom in nine of ten, but about one magnetic run in fifty ended in another state."}, "notes": ["A learned potential took the relaxation's first steps, and DFT finished it. No distortion of lower symmetry was looked for, except any that an order of spins or orbitals brings, so the crystal may be unstable against one.", "The values with spin–orbit coupling rest on a further run, with no atom moved. All the others leave it out.", "The hull is built from a list of measured and predicted phases of these elements, in the same method. Most of those were relaxed by a learned potential and then loosely by DFT, which in a few left the potential's cell as it was.", "In our tests the cohesive energies of 22 transition metals missed by 0.4 eV per atom on average, and a compound carries its elements' errors in proportion.", "The states at the Fermi level are averaged over about 0.1 eV.", "The formation energy is relative to fcc Pt."], "caution": "Some of these results are doubtful; see the notes after them.", "values": {"formation_energy_eV_per_atom": 0.0, "energy_above_hull_meV_per_atom": 0, "cohesive_energy_eV_per_atom": 5.68, "band_gap_eV": 0.0, "states_at_fermi_level_per_eV_per_atom": 1.92, "unenhanced_sommerfeld_coefficient_mJ_per_K2_per_mol_of_atoms": 4.52, "density_g_per_cm3": 21.18, "volume_Å3_per_atom": 15.29, "magnetic_order": "none", "band_gap_with_spin_orbit_eV": 0.0, "states_at_fermi_level_with_spin_orbit_per_eV_per_atom": 1.69, "dimensions_of_bonding": 3, "is_polar": false, "nearest_neighbours_Å": {"Pt–Pt": 2.79}, "neighbours": {"Pt": "12 Pt at 2.79 Å [cuboctahedron]"}}, "measured": ["Measured at an unlisted temperature: a = 3.922 Å (Ochi et al., Inorganic Chemistry, 2013; COD 4334349). The relaxed volume is 1.4% larger.", "The measured cohesive energy is 5.87 eV per atom, with the zero-point energy taken out (quoted by Jana and Śmiga, arXiv:2611.38481, 2026).", "Measurements find no magnetic order, at any temperature (quoted by Finazzi et al., Scientific Reports, 2018).", "The measured positron lifetime in the perfect crystal is 99 ps, the shortest of the measured bulk lifetimes (assessed by Kuriplach and Barbiellini, arXiv:1308.5808, 2013).", "The measured bulk modulus is 274.1 GPa, an isothermal modulus, at room temperature, by inelastic x-ray scattering, on a single crystal (Kamada et al., Comptes Rendus Géoscience, 2019).", "The measured isotropic shear modulus is 63.7 GPa, a Voigt–Reuss–Hill average, at room temperature, by inelastic x-ray scattering, on a single crystal (Kamada et al., Comptes Rendus Géoscience, 2019).", "The measured isotropic Young's modulus is 169 GPa, at room temperature, by mechanical resonance, on an undeformed specimen of 99.99% purity (Merker et al., 2001).", "The measured isotropic Poisson's ratio is 0.38, at room temperature (quoted by Wikipedia).", "The measured longitudinal speed of sound is 4.08 km/s (quoted by Marsh, LASL Shock Hugoniot Data, 1980).", "The measured transverse speed of sound is 1.67 km/s, at 298 K (quoted by Sanditov, Physics of the Solid State, 2022).", "The measured Debye temperature is 235 K, from the heat capacity (assessed by Furukawa et al., Journal of Physical and Chemical Reference Data, 1974).", "The measured melting point is 2042 K (assessed by Stimson, Journal of Research of the National Bureau of Standards A: Physics and Chemistry, 1961).", "The measured heat capacity is 25.9 J/(K·mol of atoms), at 298 K (quoted by the CRC Handbook of Chemistry and Physics, 2000).", "The measured standard entropy is 41.6 J/(K·mol of atoms), at 298 K (quoted by the CRC Handbook of Chemistry and Physics, 2000).", "The measured linear thermal expansion is 8.86 × 10⁻⁶/K, at 273 K, by interferometric dilatometry (quoted by Schooley, Journal of Research of the National Institute of Standards and Technology, 1990).", "The measured resistivity is 10.5 μΩ cm, at 293 K (quoted by Wikipedia).", "The measured Sommerfeld coefficient is 6.55 mJ/K² per mole of formula units, from measured heat capacities (assessed by Furukawa et al., Journal of Physical and Chemical Reference Data, 1974).", "The measured work function is 5.65 eV, by photoelectric or contact-potential measurements, on a polycrystal (quoted by Nedrygailov et al., Scientific Reports, 2019).", "The measured work function is 5.75 ± 0.13 eV, on the (100) face (quoted by Patra et al., arXiv:1702.08515, 2017).", "The measured work function is 5.53 ± 0.13 eV, on the (110) face (quoted by Patra et al., arXiv:1702.08515, 2017).", "The measured work function is 5.91 eV, on the (111) face (quoted by Patra et al., arXiv:1702.08515, 2017).", "The measured work function is 5.12 eV, on the (331) face, on a single crystal (quoted by Tran et al., arXiv:1902.07811, 2019).", "The measured heat of fusion is 22.17 kJ per mole of atoms (quoted by Wikipedia).", "The measured formation enthalpy of a vacancy is 1.35 eV, by positron annihilation (quoted from Kraftmakher's compilation).", "The measured mean surface energy is 2.49 J/m², by extrapolating the liquid's surface tension to 0 K (quoted by Dannenberg et al., arXiv:0909.0420, 2009).", "The measured elastic constants are C₁₁ = 348.7 GPa and C₁₂ = 245.8 GPa, at room temperature, by inelastic x-ray scattering, on a single crystal (Kamada et al., Comptes Rendus Géoscience, 2019).", "The measured elastic constant C₄₄ is 77 GPa, extrapolated to 0 K (quoted by Beckstein et al., arXiv:cond-mat/0008200, 2000).", "A measured cohesive energy includes spin–orbit coupling, which usually lowers it, and which matters only with heavier elements. Zero-point motion, which a calculated one leaves out, lowers it too, unless that has been taken out.", "Measured: Sommerfeld coefficient 6.8 mJ/(K²·mol of atoms) (low-temperature calorimetry).", "Measured: Sommerfeld coefficient 6.69 mJ/(K²·mol of atoms) (low temperature).", "Measured: band gap 0 eV (a metal, no gap).", "Measured: cohesive energy 564 kJ/mol (fcc).", "Measured: cohesive energy 565.7 kJ/mol (heat of sublimation).", "Measured: cohesive energy 5.852 eV per atom (sublimation energy).", "Measured: density 21.5 g/cm³ (fc cubic, 293 K).", "Measured: density 21.4 g/cm³ (cubic).", "Measured: density 21.45 g/cm³ (native platinum).", "Measured: volume 15.09 Å³/atom (diffraction)."], "structure": {"cell": {"a": 3.94}, "sites": [["Pt", "4a", 0, 0, 0]], "relaxed_in": "r²SCAN", "before_relaxation": {"source": "a calculated one from the Open Quantum Materials Database", "space_group": "R-3m", "cell": {"a": 2.884, "c": 6.424}, "sites": [["Pt", "3a", 0, 0, 0]]}}, "notes_on_the_results": {"notes": ["The crystal's relaxation began in space group R-3m with 1 atom in the primitive cell, and ended within 0.03 Å of the higher symmetry of space group Fm-3m.", "Learned potentials relaxed some other structures of this formula and put them higher, and DFT didn't calculate them, so one may still be lower. The nearest are in space groups P6_3/mmc and Im-3m, and are estimated to lie about 55 and 95 meV per atom higher.", "The relaxed crystal is itself among the listed phases, one from the Materials Project, and the Materials Project or the COD lists a sample in its space group.", "No lower state came from starting with parallel or opposed spins.", "Spin–orbit coupling's change in the states at the Fermi level is so large that it may come from a sharp peak in the density of states, and is then unreliable."]}, "run_times": {"relaxation_and_ground_state": ["The learned potential PET-MAD, first guess at the structure, which DFT may not use (1 atom): 16 s on 4 vCPUs (AMD EPYC).", "r²SCAN single point, 6 runs: from 3 s (1 atom, 3,456 k-points, light settings) to 5 s (2 atoms, 1,728 k-points, spin-polarised, light settings) on 4 vCPUs (AMD EPYC), summing to 27 s.", "r²SCAN relaxation, 2 runs (1 atom): 8 s (24×24×24 k-mesh, 5 steps) and 12 s (18×18×18 k-mesh, 9 steps) on 4 vCPUs (AMD EPYC).", "r²SCAN single point with band energies (1 atom, 14×14×14 k-mesh, bands at 376 k-points): 5 s on 4 vCPUs (AMD EPYC).", "r²SCAN single point with density of states (1 atom, 21×21×21 k-mesh): 8 s on 4 vCPUs (AMD EPYC).", "r²SCAN+SOC single point with density of states (1 atom, 21×21×21 k-mesh): 12 s on 4 vCPUs (AMD EPYC).", "Together these used 5.9 vCPU-minutes."]}}